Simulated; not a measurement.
{"property": "how strain changes a hop's barrier", "host": "β-Si3N4", "formula": "Si3N4", "defect": "an interstitial Ge", "symbol": "Ge_i", "method": "Plane-wave PAW DFT, in a supercell of 168 sites with one k-point away from Γ, Gaussian smearing of 0.01 eV and no symmetry, at 0 K and without vibrations, dispersion or spin–orbit coupling. The starts are the lowest form and the highest saddle of the lowest path for long-range travel that a search with elastic bands had found in r²SCAN, without strain and with an older build. r²SCAN relaxed the atoms to 0.005 eV/Å without strain, and to 0.01 at each strain of the series. The saddle, to twice those forces, came from a minimum-mode search that tested its curvature and order once but not its ends, and was mostly followed by relaxations across that mode and our own Newton steps along it. HSE06 and PBEsol each moved the atoms again, without strain. Each method has its own lattice and elastic constants, and its cutoff's middle is 570 eV in r²SCAN, 510 eV in HSE06 and 510 eV in PBEsol. Each relaxed cell was searched for lower electronic states. A strained one starts from the unstrained structure and magnetic order, so another form may come lower under strain. Dipoles come from the stress less the perfect supercell's, averaged over the defect's own symmetry.", "known_error": "This kind missed its check against measurements. The main methods missed five measured migration volumes, all small, by 93% of their mean size on average. Only one was in a host with a gap, germanium, where r²SCAN has the right sign but over twice the size. No saddle's anisotropy was checked. A migration volume can depend on the supercell's size, mostly in oxides and Ge. In r²SCAN a larger supercell changed 13 of 77 migration volumes by over 10% and 0.5 Å³, with a median of 19% among those. Ten of them were among the 32 in oxides, and two among the five in Ge.", "definitions": "Strain and stress are positive in tension. The conventional cell's a lies along x and its b in the plane of x and y, and tensors are listed as xx, yy, zz, yz, xz and xy. The elastic dipole is minus the formation energy's slope in the strain, with the atoms' chemical potentials fixed. The relaxation volume is that energy's slope in the pressure, where 1 Å³ is 6.24 meV/GPa. It's the crystal's change of volume at a fixed number of sites. An atom's listed neighbours are only its nearest, and may leave out bonds that are over about a tenth longer. The barrier is the saddle's energy over the lowest form's, which needn't lie beside it, and leaves out the defect's formation. The migration dipole is the saddle's less the mean over the lowest form's orientations, and a positive migration volume means that pressure raises the barrier. Under biaxial strain the crystal is a film on the named plane with a free face, and under uniaxial stress a bar along the named direction with free sides, both by linear elasticity.", "notes": ["This charge needn't be the stable one at a given Fermi level.", "Without strain, one such path runs only along one line, or any equivalent one, and the search found none as low that spreads further."], "host_crystal": {"space_group": "P6_3/m", "a_b_c_Å": {"r²SCAN": [7.605, 7.605, 2.906], "HSE06": [7.598, 7.598, 2.903], "PBEsol": [7.624, 7.624, 2.91]}, "volume_per_atom_Å3": {"r²SCAN": 10.4, "HSE06": 10.36, "PBEsol": 10.46}, "bulk_modulus_GPa": {"r²SCAN": 254, "HSE06": 257, "PBEsol": 241}, "elastic_constants_in_r²SCAN_GPa": {"C11": 436, "C12": 197, "C13": 113, "C33": 569, "C44": 109, "C66": 120}, "band_gap_eV": {"r²SCAN": 4.99, "HSE06": 5.78, "PBEsol": 4.18}, "gap_under_pressure_meV_per_GPa": {"r²SCAN": 14.4, "HSE06": 13.8, "PBEsol": 13.3}}, "lowest_form": {"charge": 0, "net_spin_μB": 0, "structure_in_r²SCAN": {"point_group_within_0.1_Å": "-3", "in_words": "One Ge lies between the sites, with 6 N at 2.58 to 2.59 Å and 6 Si at 2.83 Å.", "nearest_atoms_Å": ["Ge 0.00 0.00 0.00", "N -1.41 -2.05 0.70", "N 1.07 -2.24 -0.70", "N 1.41 2.05 -0.70", "N -1.07 2.24 0.70", "N -2.48 0.20 -0.70", "N 2.48 -0.20 0.70", "Si -2.24 -1.56 -0.75", "Si -2.47 1.17 0.75", "Si 2.47 -1.17 -0.75", "Si -0.23 2.72 -0.75", "Si 2.24 1.56 0.75", "Si 0.23 -2.72 0.75"]}, "Bader_charges_and_volumes_in_r²SCAN": "Ge +0.04 e and 20.9 Å³; the perfect host's N -2.41 e and 15.9 Å³; the perfect host's Si +3.22 e and 3.1 Å³", "elastic_dipole_eV": {"r²SCAN": [10.1, 10.1, 3.3, 0.0, 0.0, 0.0], "HSE06": [9.6, 9.6, 3.1, 0.0, 0.0, 0.0], "PBEsol": [8.0, 8.0, 3.9, 0.0, 0.0, 0.0]}, "relaxation_volume_Å3": {"r²SCAN": 5.0, "HSE06": 4.7, "PBEsol": 4.5}}, "saddle": {"charge": 0, "net_spin_μB": 0, "structure_in_r²SCAN": {"point_group_within_0.1_Å": "-6", "in_words": "One Ge lies between the sites, with 3 N at 2.44 Å, 3 Si at 2.80 Å and 6 N at 2.91 to 2.92 Å.", "nearest_atoms_Å": ["Ge 0.00 0.00 0.00", "N 1.07 -2.19 -0.01", "N 1.36 2.02 -0.01", "N -2.44 0.17 -0.01", "Si -0.24 2.79 -0.01", "Si 2.54 -1.18 -0.01", "Si -2.29 -1.60 -0.01", "N -1.45 -2.08 1.43", "N -1.08 2.29 1.43", "N 2.52 -0.21 1.43", "N 2.52 -0.21 -1.45", "N -1.08 2.29 -1.45", "N -1.45 -2.08 -1.45"]}, "Bader_charges_and_volumes_in_r²SCAN": "Ge +0.03 e and 21.1 Å³", "elastic_dipole_eV": {"r²SCAN": [10.2, 10.2, 1.5, 0.0, 0.0, 0.0], "HSE06": [9.7, 9.7, 1.5, 0.0, 0.0, 0.0], "PBEsol": [8.1, 8.1, 1.8, 0.0, 0.0, 0.0]}, "relaxation_volume_Å3": {"r²SCAN": 4.8, "HSE06": 4.5, "PBEsol": 4.1}}, "hop": {"largest_moves_between_its_ends": "Ge by (0.0, 0.0, 1.4) Å", "barrier_eV": {"r²SCAN": 0.05, "HSE06": 0.07, "PBEsol": 0.07}, "migration_dipole_eV": {"r²SCAN": [0.2, 0.2, -1.7, 0.0, 0.0, 0.0], "HSE06": [0.1, 0.1, -1.7, 0.0, 0.0, 0.0], "PBEsol": [0.1, 0.1, -2.1, 0.0, 0.0, 0.0]}, "migration_volume_Å3": {"r²SCAN": -0.3, "HSE06": -0.3, "PBEsol": -0.4}, "slopes_of_the_barrier": {"meV_per_%_of_biaxial_strain": {"(0 0 1)": {"r²SCAN": -10, "HSE06": -8, "PBEsol": -12}}, "meV_per_%_of_strain_under_uniaxial_stress": {"[1 0 0]": {"r²SCAN": -3, "HSE06": -2, "PBEsol": -3}}}, "classical_rates_with_an_assumed_prefactor_of_1e13_per_s": {"at_400_°C": "A method's barrier is under 3 kT, so such a rate doesn't apply.", "at_1000_°C": "A method's barrier is under 3 kT, so such a rate doesn't apply."}}, "agreement_of_the_methods": "Each of the defect's volumes and slopes has 3 methods. Of the 3 that aren't close to zero, they agree on every sign, and their range is a median 14% of the largest size.", "series_in_r²SCAN": {"hydrostatic_pressure": {"volume_change_%": [-1.5, 0.0, 1.5], "pressure_GPa": [3.93, 0.0, -3.69], "lowest_form": {"change_in_formation_energy_meV": [121, 0, -118], "mean_distance_from_Ge_to_its_6_nearest_N_Å": [2.574, 2.584, 2.595]}, "saddle": {"change_in_formation_energy_meV": [115, 0, -112], "mean_distance_from_Ge_to_its_3_nearest_N_Å": [2.431, 2.441, 2.45]}, "barrier_eV": [0.046, 0.053, 0.059]}, "biaxial_strain_on_(0 0 1)": {"strain_%": [-2.0, -1.0, 0.0, 1.0, 2.0], "stress_GPa": [-12.22, -6.0, 0.0, 5.76, 11.26], "volume_change_per_unit_strain": 1.6, "lowest_form": {"change_in_formation_energy_meV": [398, 194, 0, -184, -357], "mean_distance_from_Ge_to_its_6_nearest_N_Å": [2.55, 2.567, 2.584, 2.602, 2.619]}, "saddle": {"change_in_formation_energy_meV": [420, 204, 0, -193, -375], "mean_distance_from_Ge_to_its_3_nearest_N_Å": [2.402, 2.422, 2.441, 2.46, 2.48]}, "barrier_eV": [0.075, 0.064, 0.053, 0.044, 0.035]}, "uniaxial_stress_along_[1 0 0]": {"strain_%": [-1.0, 0.0, 1.0], "stress_GPa": [-3.38, 0.0, 3.43], "volume_change_per_unit_strain": 0.46, "lowest_form": {"change_in_formation_energy_meV": [-13, 0, -82], "mean_distance_from_Ge_to_its_6_nearest_N_Å": [2.584, 2.584, 2.59]}, "saddle": {"change_in_formation_energy_meV": [53, 0, -62], "mean_distance_from_Ge_to_its_3_nearest_N_Å": [2.436, 2.441, 2.447]}, "barrier_eV": [0.119, 0.053, 0.073]}}, "run_times": ["r²SCAN relaxation and search for lower states of the perfect supercell, in the DFT code (168 atoms): 95 s on 8 vCPUs (AMD EPYC).", "r²SCAN relaxation and search for lower states, in the DFT code, 2 runs (169 atoms): 195 to 202 s each on 8 vCPUs (AMD EPYC).", "r²SCAN relaxations and searches for lower states under strain of the perfect supercell, in the DFT code, 3 runs (168 atoms): 158 to 314 s each on 8 vCPUs (AMD EPYC).", "r²SCAN relaxations and searches for lower states under strain, in the DFT code (169 atoms): 1,847 s on 8 vCPUs (AMD EPYC).", "r²SCAN saddle search and search for lower states, in the DFT code (169 atoms): 447 s on 8 vCPUs (AMD EPYC).", "r²SCAN saddle searches and searches for lower states under strain, in the DFT code (169 atoms): 1,375 s on 8 vCPUs (AMD EPYC).", "HSE06 relaxation and search for lower states of the perfect supercell, in the DFT code (168 atoms): 25 s on one H200.", "HSE06 relaxation and search for lower states, in the DFT code (169 atoms): 32 s on one H100.", "HSE06 saddle search and search for lower states, in the DFT code (169 atoms): 22 s on one H200.", "PBEsol relaxation and search for lower states of the perfect supercell, in the DFT code (168 atoms): 61 s on 8 vCPUs (AMD EPYC).", "PBEsol relaxation and search for lower states, in the DFT code (169 atoms): 57 s on 8 vCPUs (AMD EPYC).", "PBEsol saddle search and search for lower states, in the DFT code (169 atoms): 56 s on 8 vCPUs (AMD EPYC)."]}